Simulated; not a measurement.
{"formula": "Y5Sc4Ir4", "space_group": "I4/m", "property": "orbital make-up of the electronic states", "method": {"name": "r²SCAN, with Löwdin's projections of the states", "program": "our DFT code", "known_error": "In our tests on 61 crystals, our DFT code and VASP agreed within 0.05 eV on a centre and 1 point on a share nine times in ten, but another choice of orbitals often changes a share by 10 to 60% of itself, and typically moves a centre by 0.1 eV, or by 0.3 for an early metal's d and 0.7 for a metal's p."}, "notes": ["Our DFT code projects the states on free atoms' orbitals, made orthogonal by Löwdin's method, and our own script averages over energy, so counts and shares are approximate.", "A shell's centre is the mean energy of the middle 80% of its filled states, over all its element's atoms, and its marks are the means around their 10% and 90% points. Its count includes its share of the bonds, so a formally empty shell has one too.", "Energies are from the Fermi level, and states are counted down to −12 eV, or −17 for Y 4d and Sc 3d. A shell may have gaps between its marks, so its centre is a mean and needn't be a level. Weight in a distant band can pull a mark far out, and the centre too.", "Densities of states are of both spins, and are converged to about 5%, except beside narrow peaks and in dips. Those at the Fermi level are averaged over about 0.1 eV, so beside a steep edge they take in its tail.", "The rest of the states lies in shells that aren't named, such as most elements' outer s, or in no orbital, as between the atoms. Most metals' empty p shells aren't projected on, so their neighbours' counts and shares take in part of that weight.", "The d shells of Y and Sc are wide enough to take in part of the neighbours' states, so their weight in the filled states and at the Fermi level can be too high.", "These states are calculated without spin–orbit coupling, which would split Ir 5d."], "values": {"filled_shells": {"Y 4d": {"electrons_per_atom": 2.0, "centre_eV": -2.01, "lower_mark_eV": -3.8, "upper_mark_eV": -0.2}, "Sc 3d": {"electrons_per_atom": 1.8, "centre_eV": -1.97, "lower_mark_eV": -3.5, "upper_mark_eV": -0.2}, "Ir 5d": {"electrons_per_atom": 8.2, "centre_eV": -2.72, "lower_mark_eV": -3.3, "upper_mark_eV": -1.9}}, "states_at_the_fermi_level_per_eV_per_atom": 1.07, "mean_states_per_eV_per_atom_in_ranges_from_the_fermi_level": {"−1.5 to 0 eV": 0.6, "−0.3 to 0 eV": 1.04, "0 to 0.3 eV": 0.92, "0 to 1.5 eV": 1.04}, "shares_at_the_fermi_level_percent": {"Y 4d": 39, "Sc 3d": 32, "Ir 5d": 8, "the rest": 21}, "states_at_the_fermi_level_per_eV_per_atom_of_its_element": {"Y 4d": 1.09, "Sc 3d": 1.11, "Ir 5d": 0.27}}, "structure": {"cell": {"a": 11.862, "c": 4.196}, "sites": [["Y", "2a", 0, 0, 0], ["Y", "8h", 0.3093, 0.3701, 0], ["Sc", "8h", 0.1086, 0.5945, 0], ["Ir", "8h", 0.0724, 0.2557, 0]], "relaxed_in": "r²SCAN", "starting_structure": "a calculated one from the Alexandria database"}, "ground_state": {"method": "r²SCAN", "program": "our DFT code", "energy_above_hull_meV_per_atom": 70, "magnetic_order": "none"}, "notes_on_the_results": {"notes": ["Within 1.5 eV of the Fermi level the density of states, per eV and atom and averaged over about 0.1 eV, is highest (1.34) at +0.70 eV. Within 1.5 eV of the Fermi level it is lowest (0.24) at −0.70 eV."]}, "run_times": {"this_property": ["Our DFT code, r²SCAN single point with density of states (13 atoms, 9×9×9 k-mesh, 17×17×17 k-mesh for the density of states): 2.4 min on 16 vCPUs (Intel Xeon)."]}}